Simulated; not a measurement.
{"formula": "Sr2YCu2NiO7", "space_group": "Ima2", "property": "band gap and magnetic moments under pressure", "method": {"name": "r²SCAN+U (U = 2.4 eV on Ni), from cells of slightly less and more volume with the shape and atoms relaxed, at 0 K", "program": "dft", "known_error": "In our tests of r²SCAN on nine mostly stiff crystals without moments, the gap's dE/d ln V was on average 1.0 eV from the measured one and its dE/dP 7 meV per GPa, though a soft crystal's error per GPa can be many times that, and those tests say nothing of a magnet's slopes."}, "notes": ["The remaining notes are on the crystal's structure and ground state.", "r²SCAN binds monovalent Cu in oxides too weakly against divalent Cu and the metal, by about 0.1 eV for each Cu atom in our test against measurement. So it makes Cu₂O unstable against CuO and Cu, though the real one is stable.", "r²SCAN+U can choose the wrong magnetic order, or give one to a crystal that really has none."], "caution": "Some of these results are doubtful; see the notes after them.", "values": {"gap_slope_with_pressure_meV_per_GPa": -4.2, "gap_slope_with_log_volume_eV": 0.54, "least_direct_gap_slope_with_log_volume_eV": null, "log_moment_slope_with_log_volume": 0.2, "hydrostatic_bulk_modulus_GPa": 128}, "structure": {"cell": {"a": 22.705, "b": 5.45, "c": 5.381}, "sites": [["Sr", "8c", 0.152, 0.0104, 0], ["Y", "4a", 0, 0, 0.0021], ["Cu", "8c", 0.0735, 0.5, 0.0026], ["Ni", "4b", 0.25, 0.5685, 0.9578], ["O", "4b", 0.25, 0.6193, 0.6116], ["O", "8c", 0.0621, 0.247, 0.2499], ["O", "8c", 0.0651, 0.7481, 0.2548], ["O", "8c", 0.1742, 0.0379, 0.5199]], "relaxed_in": "r²SCAN+U (U = 2.4 eV on Ni)", "starting_structure": "a calculated one from the Alexandria database"}, "ground_state": {"method": "r²SCAN+U", "program": "dft", "energy_above_hull_meV_per_atom": 60, "band_gap_eV": 0.42, "magnetic_order": "antiferromagnetic"}, "notes_on_the_results": {"notes": ["With 2% less and more volume (steps of 0.02 in ln V), and the shape and atoms relaxed, in the same magnetic order, the pressure changes by +2.70 and −2.41 GPa, which is a bulk modulus of 128 GPa. Each 1% of volume changes a by 0.45%, b by 0.29% and c by 0.26%.", "The r²SCAN+U gap changes by −11 meV when squeezed and by +11 meV when stretched, so dE/d ln V is 0.54 eV and dE/dP is −4.2 meV per GPa.", "The least direct gap changes by −48 meV when squeezed and by +59 meV when stretched. Those make no single slope. The squeezed side alone gives a dE/d ln V of 2.42 eV and the stretched side 2.96, and neither counts as a result.", "The integral of the spin density's size, which is 0.32 μB per atom, changes by −0.42% when squeezed and by +0.38% when stretched, so d ln m/d ln V is 0.20.", "A slope of under 1 eV in the volume is within the method's error, so even its sign is unsure.", "The remaining notes are on the crystal's structure and ground state.", "The crystal has moments on Cu, which has no U, and in our tests on such compounds the gap in r²SCAN+U was typically a third of HSE06's."]}, "run_times": {"this_property": ["r²SCAN+U relaxation in a fixed cell, 6 runs (26 atoms, 147 k-points, spin-polarised): from 2.5 min (2 steps) to 5.6 min (5 steps) on 16 vCPUs (Intel Xeon), summing to 23 min.", "r²SCAN+U single point with band energies, 3 runs (26 atoms, 147 k-points, bands at 46 k-points, spin-polarised): 61 to 77 s each on 16 vCPUs, summing to 3.6 min.", "Together these used 7.2 vCPU-hours."]}}